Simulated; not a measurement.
{"formula": "CaNi2Al3", "space_group": "Cmcm", "property": "electric field gradients and quadrupole couplings", "method": {"name": "r²SCAN", "program": "our DFT code", "known_error": "In our tests on 74 crystals, 83 quadrupole couplings of various elements lay typically 10% from the measured ones, and within 25% four times in five, though small ones can be far off."}, "notes": ["The gradients are for atoms at rest. Vzz is the tensor's principal value of largest size. A coupling is the size of eQVzz/h, for the isotope's tabulated quadrupole moment Q (Stone, IAEA, INDC(NDS)-0833, 2021). A site's number counts its element's sites in the structure's order.", "The gradient at Ni is less sure than the known error says. In our repeats of gradients over 0.3 × 10²¹ V/m² that passed our other checks, our DFT code's and VASP's sizes differed by over a quarter at 17 of 48 sites of Ni and 12 of 44 of Ir, against 4% of all others."], "caution": "Some of these results are doubtful; see the notes after them.", "structure": {"cell": {"a": 9.966, "b": 7.777, "c": 5.102}, "sites": [["Ca", "4c", 0, 0.1537, 0.25], ["Ni", "8e", 0.2973, 0, 0], ["Al", "4c", 0, 0.5545, 0.25], ["Al", "8g", 0.1978, 0.7761, 0.25]], "relaxed_in": "r²SCAN", "starting_structure": "a calculated one from the Alexandria database"}, "values": {"sites": {"Ca": {"Vzz_1e21_V_per_m2": -1.69, "asymmetry": 0.05, "isotope": "43Ca", "quadrupole_coupling_size_MHz": 1.67, "highest_NQR_line_MHz": 0.357}, "Ni": {"Vzz_1e21_V_per_m2": -2.69, "asymmetry": 0.65, "isotope": "61Ni", "quadrupole_coupling_size_MHz": 10.6, "highest_NQR_line_MHz": 5.63}, "Al1": {"Vzz_1e21_V_per_m2": 3.04, "asymmetry": 0.72, "Vzz_axis": "along b", "isotope": "27Al", "quadrupole_coupling_size_MHz": 10.8, "highest_NQR_line_MHz": 2.99}, "Al2": {"Vzz_1e21_V_per_m2": -2.99, "asymmetry": 0.93, "Vzz_axis": "at 34° to its shortest bond (to Ni)", "isotope": "27Al", "quadrupole_coupling_size_MHz": 10.6, "highest_NQR_line_MHz": 2.84}}}, "ground_state": {"method": "r²SCAN", "program": "our DFT code", "energy_above_hull_meV_per_atom": 18, "magnetic_order": "none"}, "notes_on_the_results": {"notes": ["By Löwdin's projections, Al1's p orbital along the axis of Vzz holds 0.75 electrons, and the two across it 0.85 each on average; Al2's p orbital along the axis of Vzz holds 0.90 electrons, and the two across it 0.78 each on average. These counts move charge from anions to cations, so they compare only between sites with like neighbours, and to about 0.03 electron. In our tests an imbalance of under 0.2 electron followed the gradient poorly.", "At Ca and Ni, a coarser mesh of k-points may change the gradient by up to a quarter, or by 0.04 × 10²¹ V/m² where it is small.", "Where the asymmetry is near 1, Vzz's sign and axis say little."]}, "run_times": {"this_property": ["Our DFT code, r²SCAN single point with electric field gradients, 2 runs (12 atoms): 8 s (480 k-points) and 11 s (1,000 k-points) on 16 vCPUs (AMD EPYC).", "Our DFT code, r²SCAN single point (12 atoms, 480 k-points): 11 s on 16 vCPUs (AMD EPYC).", "Together these used 8.0 vCPU-minutes."]}}